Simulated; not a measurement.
{"formula": "VNiRhGa", "space_group": "F-43m", "property": "relaxed structure and formation energy", "method": {"name": "r²SCAN", "program": "dft", "known_error": "On magnetic metals in our tests, it missed measured formation enthalpies by 0.08 eV per atom and volumes by 2% on average. Its competing phases and elements may have used any of our builds. Put on one zero, their energies agreed within 0.13 meV per atom in nine of ten, but about one magnetic run in fifty ended in another state."}, "notes": ["A learned potential took the relaxation's first steps, and DFT finished it. No distortion of lower symmetry was looked for, except any that an order of spins or orbitals brings, so the crystal may be unstable against one.", "The hull is built from a list of measured and predicted phases of these elements, in the same method. Most of those were relaxed by a learned potential and then loosely by DFT, which in a few left the potential's cell as it was.", "In our tests the cohesive energies of 22 transition metals missed by 0.4 eV per atom on average, and a compound carries its elements' errors in proportion.", "The states at the Fermi level are averaged over about 0.1 eV.", "Our list of phases has no other structure of this formula, so none was compared.", "r²SCAN can give a metal moments that are too large, or that the real one lacks, and can choose the wrong order."], "caution": "Some of these results are doubtful; see the notes after them.", "values": {"formation_energy_eV_per_atom": -0.417, "energy_above_hull_meV_per_atom": 59, "cohesive_energy_eV_per_atom": 4.82, "band_gap_eV": 0.0, "states_at_fermi_level_per_eV_per_atom": 1.03, "unenhanced_sommerfeld_coefficient_mJ_per_K2_per_mol_of_atoms": 2.43, "density_g_per_cm3": 9.05, "volume_Å3_per_atom": 12.95, "magnetic_order": "ferromagnetic", "kind_of_order_is_decided_in_this_method": false, "net_moment_μB_per_formula_unit": 2.35, "dimensions_of_bonding": 3, "is_polar": false, "nearest_neighbours_Å": {"Ni–Ga": 2.56, "V–Ni": 2.56, "V–Rh": 2.56}, "neighbours": {"V": "4 Ni at 2.56 Å, 4 Rh at 2.56 Å and 6 Ga at 2.96 Å", "Ni": "4 V at 2.56 Å, 4 Ga at 2.56 Å and 6 Rh at 2.96 Å", "Rh": "4 V at 2.56 Å, 4 Ga at 2.56 Å and 6 Ni at 2.96 Å", "Ga": "4 Ni at 2.56 Å, 4 Rh at 2.56 Å and 6 V at 2.96 Å"}, "lowest_mixture_of_other_formulas": [{"formula": "RhGa", "space_group": "Pm-3m", "share_of_atoms": 0.375, "formation_energy_eV_per_atom": -0.727, "structure_is_from": "the Materials Project"}, {"formula": "VNi2", "space_group": "Immm", "share_of_atoms": 0.375, "formation_energy_eV_per_atom": -0.226, "structure_is_from": "the Materials Project"}, {"formula": "V5RhGa2", "space_group": "P-4m2", "share_of_atoms": 0.167, "formation_energy_eV_per_atom": -0.398, "structure_is_by_analogy": true}, {"formula": "Rh2VGa", "space_group": "I4/mmm", "share_of_atoms": 0.083, "formation_energy_eV_per_atom": -0.622, "structure_is_from": "OQMD"}], "energy_above_that_mixture_meV_per_atom": 59}, "structure": {"cell": {"a": 5.918}, "sites": [["V", "4a", 0, 0, 0], ["Ni", "4c", 0.25, 0.25, 0.25], ["Rh", "4d", 0.75, 0.75, 0.75], ["Ga", "4b", 0.5, 0.5, 0.5]], "relaxed_in": "r²SCAN", "before_relaxation": {"source": "a calculated one from the Open Quantum Materials Database", "space_group": "F-43m", "cell": {"a": 5.944}, "sites": [["V", "4a", 0, 0, 0], ["Ni", "4c", 0.25, 0.25, 0.25], ["Rh", "4d", 0.75, 0.75, 0.75], ["Ga", "4b", 0.5, 0.5, 0.5]]}}, "notes_on_the_results": {"notes": ["The formation energy is relative to bcc V, ferromagnetic fcc Ni, fcc Rh and α-Ga.", "The magnetic order is undecided, since the lowest states are too close to rank with confidence."]}, "run_times": {"relaxation_and_ground_state": ["The learned potential PET-OMat, first guess at the structure, which DFT may not use (4 atoms): 9 s on 4 vCPUs (Intel Xeon).", "r²SCAN single point, 9 runs: from 8 s (4 atoms, 1,024 k-points, light settings) to 66 s (8 atoms, 864 k-points, spin-polarised) on 4 vCPUs (Intel Xeon), summing to 4.5 min.", "r²SCAN single point, 5 runs (16 atoms, spin-polarised): from 8 s (256 k-points, light settings) to 47 s (1,024 k-points) on 16 vCPUs, summing to 1.8 min.", "r²SCAN relaxation (4 atoms, 9×9×9 k-mesh, spin-polarised, 4 steps): 16 s on 4 vCPUs (Intel Xeon).", "r²SCAN relaxation, 4 runs (spin-polarised): from 7 s (8 atoms, 392 k-points, 5 steps) to 48 s (16 atoms, 200 k-points, 8 steps) on 16 vCPUs, summing to 83 s.", "r²SCAN single point with band energies (4 atoms, 16×16×16 k-mesh, bands at 145 k-points, spin-polarised): 55 s on 4 vCPUs (Intel Xeon).", "Together these used 74 vCPU-minutes."]}}